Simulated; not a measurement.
{"formula": "La3FeO7", "space_group": "Cmcm", "property": "surface energy and band edges", "of": {"face": "(1 0 1)", "terminations": ["half a plane of O, with O at 0.26 Å, O at 0.53 Å and La at 0.77 Å beneath it as cut", "half a plane of O, with O at 0.56 Å and O at 1.12 Å beneath it as cut"]}, "method": {"name": "r²SCAN on a slab", "program": "dft"}, "notes": ["The cut leaves half of one plane on each side, and a face that ends in a whole plane can have very different values.", "The cut breaks 15.3 La–O (2.40 to 2.73 Å) and 3.1 Fe–O (1.85 to 1.95 Å) bonds per nm², for the two new faces together.", "The slab's two sides differ, so its energy and stress are their means, and any pair of numbers is in the order of the terminations.", "The slab is bare and stoichiometric. A learned potential (PET-OMat) chose its cut.", "The remaining notes are on the crystal's structure and ground state.", "r²SCAN can choose the wrong magnetic order, or give one to a crystal that really has none."], "caution": "Some of these results are doubtful; see the notes after them.", "structure": {"cell": {"a": 11.258, "b": 7.26, "c": 7.488}, "sites": [["La", "4a", 0, 0, 0], ["La", "8g", 0.2128, 0.3357, 0.25], ["Fe", "4b", 0, 0.5, 0], ["O", "4c", 0, 0.4225, 0.25], ["O", "8g", 0.1309, 0.0388, 0.25], ["O", "16h", 0.1176, 0.3266, 0.5427]], "relaxed_in": "r²SCAN", "starting_structure": "a guess, made by putting other elements into another crystal's structure, and relaxing or resizing it with learned potentials", "slab": {"atoms": 132, "thickness_A": 18.7, "surface_cell": {"a": 7.26, "b": 13.52, "gamma": 90.0}}}, "values": {"mean_surface_energy_J_per_m2": null, "ionisation_energy_eV": null, "electron_affinity_eV": null}, "ground_state": {"method": "r²SCAN", "program": "dft", "energy_above_hull_meV_per_atom": 16, "magnetic_order": "ferromagnetic", "kind_of_order_is_decided_in_this_method": false}, "notes_on_the_results": {"notes": ["As cut, the slab seems to have an electric field inside, from a polar cut or from charge that passes between its sides, and it wasn't relaxed. Another termination of this face needn't have one. Such a field tilts a slab's levels, and makes its energy depend on its thickness. So its figures are unreliable, and none is given as a value.", "In r²SCAN+U (U = 2.5 eV on Fe) the crystal is a metal. Here it's relaxed and cut without the U, which our slabs keep only for closed shells, or for magnets with a clear gap. The slab's d or f electrons may still have settled in other orbitals than the crystal's, which isn't checked directly.", "The remaining notes are on the crystal's structure and ground state.", "The magnetic order is undecided, since the lowest states are too close to rank with confidence.", "The gap depends on the order: in r²SCAN and on the same k-points, another state, with opposed spins and no net moment, has a gap that is 0.05 eV wider.", "Without a U, the gap in r²SCAN of a compound with moments on an open d shell can be several times too narrow."], "on_the_method": {"known_error": "None applies, since it gives no value."}}, "run_times": {"this_property": ["The learned potential PET-OMat, first guess at the structure, which DFT may not use (22 atoms): 11 s on 4 vCPUs (AMD EPYC).", "The learned potential PET-OMat, screening and relaxations of candidate slabs, 3 runs (at most 96 atoms): from 2.7 min (1 face) to 11 min (12 faces) on 16 vCPUs (AMD EPYC), summing to 16 min.", "r²SCAN single point, 34 runs (spin-polarised): from 17 s (22 atoms, 5×5×5 k-mesh) to 21 min (132 atoms, 32 k-points, cell with vacuum) on 16 vCPUs (AMD EPYC), summing to 2.3 h.", "r²SCAN single point, 4 runs (132 atoms, spin-polarised, cell with vacuum): from 10 min (36 k-points) to 18 min (45 k-points) on 32 vCPUs (AMD EPYC), summing to 54 min.", "r²SCAN relaxation in a fixed cell, 12 runs (spin-polarised, cell with vacuum): from 78 s (44 atoms, 30 k-points, 2 steps) to 22 min (132 atoms, 18 k-points, 11 steps) on 16 vCPUs (AMD EPYC), summing to 68 min.", "HSE06 single point with band energies, 3 runs (22 atoms, 3×3×3 k-mesh, spin-polarised): from 43 s to 60 s (both of those: bands at 4 k-points) on 16 vCPUs (AMD EPYC), summing to 2.5 min.", "PBEsol+U single point, 6 runs (22 atoms, 8 k-points, spin-polarised): 11 to 17 s each on 4 vCPUs (AMD EPYC), summing to 88 s.", "PBEsol+U search for the lowest filling of the orbitals (22 atoms, 8 k-points, spin-polarised, light settings): 70 s on 4 vCPUs (AMD EPYC).", "r²SCAN single point with band energies (22 atoms, 3×3×3 k-mesh, bands at 1 k-point, spin-polarised): 17 s on 4 vCPUs (AMD EPYC).", "r²SCAN single point with band energies, 4 runs (spin-polarised): from 11 s (22 atoms, 64 k-points, bands at 1 k-point) to 7.8 min (132 atoms, 12 k-points, bands at 17 k-points, cell with vacuum) on 16 vCPUs (AMD EPYC), summing to 15 min.", "HSE06 single point, 5 runs (spin-polarised, cell with vacuum): from 3.1 min (44 atoms, 9 k-points) to 22 min (88 atoms, 6 k-points) on 16 vCPUs (AMD EPYC), summing to 74 min.", "Together these used 113 vCPU-hours.", "These runs were for 8 cuts of its faces together."]}}